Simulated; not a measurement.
{"formula": "Na3Sr(CO3)(PO4)", "space_group": "P2_1", "property": "band gap under pressure", "method": {"name": "r²SCAN, from cells of slightly less and more volume with the shape and atoms relaxed, at 0 K", "program": "dft", "known_error": "In our tests of r²SCAN on nine mostly stiff crystals without moments, the gap's dE/d ln V was on average 1.0 eV from the measured one and its dE/dP 7 meV per GPa, though a soft crystal's error per GPa can be many times that."}, "notes": ["The remaining notes are on the crystal's structure and ground state.", "The gap in r²SCAN is typically 20 to 30% too narrow, by our tests."], "caution": "The crystal's structure or ground state is in some doubt; see the notes after the results.", "values": {"gap_slope_with_pressure_meV_per_GPa": 91.2, "gap_slope_with_log_volume_eV": -5.11, "least_direct_gap_slope_with_log_volume_eV": -5.09, "hydrostatic_bulk_modulus_GPa": 56.0}, "structure": {"cell": {"a": 5.28, "b": 6.864, "c": 9.096, "beta": 91.31}, "sites": [["Na", "2a", 0.0142, 0, 0.337], ["Na", "2a", 0.0223, 0.3264, 0.0261], ["Na", "2a", 0.4892, 0.2724, 0.4688], ["Sr", "2a", 0.4704, 0.5969, 0.1803], ["C", "2a", 0.0227, 0.071, 0.6527], ["P", "2a", 0.4909, 0.5555, 0.8256], ["O", "2a", 0.0259, 0.1135, 0.7923], ["O", "2a", 0.187, 0.5735, 0.421], ["O", "2a", 0.2313, 0.0297, 0.5892], ["O", "2a", 0.357, 0.9438, 0.0544], ["O", "2a", 0.2223, 0.5892, 0.8832], ["O", "2a", 0.4734, 0.4264, 0.6871], ["O", "2a", 0.3677, 0.2452, 0.2134]], "relaxed_in": "r²SCAN", "starting_structure": "a calculated one from the Materials Project"}, "ground_state": {"method": "r²SCAN", "program": "dft", "energy_above_hull_meV_per_atom": 10, "band_gap_eV": 5.13, "magnetic_order": "none"}, "notes_on_the_results": {"notes": ["With 2% less and more volume (steps of 0.02 in ln V), and the shape and atoms relaxed, the pressure changes by +1.18 and −1.06 GPa, which is a bulk modulus of 56.0 GPa. Each 1% of volume changes a by 0.32%, b by 0.38% and c by 0.30%, and the angles too.", "The r²SCAN gap changes by +104 meV when squeezed and by −101 meV when stretched, so dE/d ln V is −5.11 eV and dE/dP is 91.2 meV per GPa.", "The least direct gap changes by +104 meV when squeezed and by −100 meV when stretched, so its dE/d ln V is −5.09 eV and its dE/dP is 90.8 meV per GPa.", "The remaining notes are on the crystal's structure and ground state.", "The crystal's relaxation moved far from the starting structure.", "Learned potentials relaxed some other structures of this formula and put them higher, and DFT didn't calculate them, so one may still be lower."]}, "run_times": {"this_property": ["r²SCAN relaxation in a fixed cell, 7 runs (26 atoms, 120 k-points): from 33 s (4 steps) to 56 s (6 steps) on 16 vCPUs (AMD EPYC), summing to 5.4 min.", "r²SCAN single point with band energies, 3 runs (26 atoms, 36 k-points, bands at 55 k-points): 15 to 18 s each on 16 vCPUs (AMD EPYC), summing to 50 s.", "Together these used 1.7 vCPU-hours."]}}